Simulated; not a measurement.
{"series": "Competing phases: rutile TiO₂ with n times 4 interstitial H and 1 Ti vacancy, in the lowest arrangement found, stress-free", "what_changes": "the share", "about": "These values are gathered from the members' own records, and the series may have further members that aren't given here. A pair of members is compared in the methods that have both. The methods disagree on it if two put it in opposite orders, each by more than any stated margin, and it's otherwise too close to tell if one is within that margin. Signs are counted likewise. A percentage is null where the mean size is within the margin. Agreement between methods doesn't show that they're right.", "quantities": [{"quantity": "the anatase phase's energy over the rutile one's, in meV per formula unit", "methods_and_checks": [{"for": ["n = 0"], "about": "DFT in VASP at 0 K, in small ordered cells, from structures that the learned potential PET-MAD proposed. Each functional has its own relaxations, but for HSE06, which is on the r²SCAN+rVV10 structures. Of the checks against measurements that bear on such cells, r²SCAN+rVV10 passed none and missed 1, as the members' records say. Every method here puts undoped anatase, brookite and α-PbO₂-type TiO₂ below rutile, though all three are measured to lie above it."}, {"for": ["n = 1 in 16 formula units, Ti₁₅H₄O₃₂", "n = 1 in 8 formula units, Ti₇H₄O₁₆"], "about": "DFT in VASP at 0 K, in small ordered cells, from structures that the learned potential PET-MAD proposed. Each functional has its own relaxations, but for HSE06, which is on the r²SCAN+rVV10 structures. Of the checks against measurements that bear on such cells, r²SCAN+rVV10 passed none and missed 1, as the members' records say. A doped cell is one arrangement in one shape of cell, either of which can decide the sign of a change. Every method here puts undoped anatase, brookite and α-PbO₂-type TiO₂ below rutile, though all three are measured to lie above it."}], "members": [{"member": "n = 0", "r²SCAN+rVV10": -4.3, "PBEsol": -62.8, "LDA": -34.6, "HSE06": -91.3}, {"member": "n = 1 in 16 formula units, Ti₁₅H₄O₃₂", "r²SCAN+rVV10": 2.6, "PBEsol": -56.6, "LDA": -33.5, "HSE06": -79.9}, {"member": "n = 1 in 8 formula units, Ti₇H₄O₁₆", "r²SCAN+rVV10": 14.5, "PBEsol": -32.1, "LDA": -8.0, "HSE06": -61.2}], "agreement": {"margin": 1.5, "all methods": {"on_each_member's_sign": {"agree": 1, "disagree": 2}, "on_each_pair's_order": {"agree": 2, "disagree": 0, "too_close_to_tell": 1}}, "PBEsol against r²SCAN+rVV10": {"on_each_member's_sign": {"agree": 1, "disagree": 2}, "on_each_pair's_order": {"agree": 3, "disagree": 0}, "mean_difference": -54.8, "mean_absolute_difference_as_percent_of_the_mean_size": 767.8, "mean_absolute_difference_in_changes_between_members_as_percent_of_their_mean_size": 67.0}, "LDA against r²SCAN+rVV10": {"on_each_member's_sign": {"agree": 1, "disagree": 2}, "on_each_pair's_order": {"agree": 2, "disagree": 0, "too_close_to_tell": 1}, "mean_difference": -29.6, "mean_absolute_difference_as_percent_of_the_mean_size": 415.4, "mean_absolute_difference_in_changes_between_members_as_percent_of_their_mean_size": 72.3}, "HSE06 against r²SCAN+rVV10": {"on_each_member's_sign": {"agree": 1, "disagree": 2}, "on_each_pair's_order": {"agree": 3, "disagree": 0}, "mean_difference": -81.7, "mean_absolute_difference_as_percent_of_the_mean_size": 1145.8, "mean_absolute_difference_in_changes_between_members_as_percent_of_their_mean_size": 60.1}}}]}